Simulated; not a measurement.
{"formula": "SrYScTe4", "space_group": "P2/m", "property": "surface energy and band edges", "of": {"face": "(1 1 1)", "termination": "Te, with SrYScTe2 at 0.15 Å beneath it as cut"}, "method": {"name": "r²SCAN+rVV10 on a slab, with HSE06 for the band edges that are marked so", "program": "dft", "known_error": "In our tests on ten faces, ionisation energies were on average 0.4 eV off in HSE06 and 0.8 in r²SCAN, and up to 1.1 and 1.7 too low (MgO), and seven faces' affinities 0.3 and 0.4 eV off on average, and up to 0.9 and 1.2; the surface energy is untested."}, "notes": ["The cut breaks 2.6 Sc–Te (2.97 Å), 2.6 Sr–Te (3.29 Å) and 2.6 Y–Te (3.08 Å) bonds per nm², for the two new faces together.", "The slab is bare and stoichiometric. A learned potential (PET-OMat) chose its cut and starting positions, from which r²SCAN+rVV10 relaxed it, with its middle held. A reconstruction may have been missed.", "The remaining notes are on the crystal's structure and ground state.", "Without spin–orbit coupling, a narrow gap in r²SCAN+rVV10 of a compound of Sb, Te, Hg or Tl can be too wide as well as too narrow.", "With spin–orbit coupling a gap in r²SCAN+rVV10 is usually too narrow, so it needn't be nearer the real one than the gap without."], "values": {"surface_energy_J_per_m2": 0.44, "ionisation_energy_eV": 4.76, "electron_affinity_eV": 4.14, "ionisation_energy_hse06_eV": 4.92, "electron_affinity_hse06_eV": 3.9, "gap_at_face_eV": 0.62, "tensile_surface_stress_averaged_over_directions_N_per_m": 0.6, "outer_atoms_move_out_from_slab_middle_A": {"Te": -0.01}}, "structure": {"cell": {"a": 7.324, "b": 4.351, "c": 7.895, "beta": 107.87}, "sites": [["Sr", "1a", 0, 0, 0], ["Y", "1f", 0, 0.5, 0.5], ["Sc", "1g", 0.5, 0, 0.5], ["Te", "2m", 0.2576, 0, 0.729], ["Te", "2n", 0.2764, 0.5, 0.2731]], "relaxed_in": "r²SCAN+rVV10", "starting_structure": "a calculated one, made by putting other elements into a structure from the Materials Project or the Crystallography Open Database and relaxing it with the learned potential PET-OMat", "slab": {"atoms": 42, "thickness_A": 18.7, "surface_cell": {"a": 8.52, "b": 9.01, "gamma": 89.1}}}, "ground_state": {"method": "r²SCAN+rVV10", "program": "dft", "energy_above_hull_meV_per_atom": 36, "magnetic_order": "none"}, "notes_on_the_results": {"notes": ["The values leave out spin–orbit coupling, which takes the crystal's gap from 0.62 to 0.36 eV, and can move both band edges."]}, "run_times": {"this_property": ["The learned potential PET-OMat, first guess at the structure, which DFT may not use (7 atoms): 8 s on 4 vCPUs (Intel Xeon).", "The learned potential PET-OMat, screening and relaxations of candidate slabs, 4 runs (at most 128 atoms): from 53 s (1 face) to 3.9 min (13 faces) on 16 vCPUs, summing to 7.0 min.", "r²SCAN+rVV10 relaxation in a fixed cell, 6 runs (cell with vacuum): from 23 s (28 atoms, 9 k-points, 5 steps) to 47 s (42 atoms, 12 k-points, 4 steps) on 16 vCPUs (AMD EPYC), summing to 3.2 min.", "r²SCAN+rVV10 single point, 14 runs: from 9 s (28 atoms, 4 k-points, cell with vacuum) to 60 s (28 atoms, 91 k-points, cell with vacuum) on 16 vCPUs, summing to 6.4 min.", "r²SCAN+rVV10 single point, 2 runs (7 atoms): 10 s (168 k-points) and 13 s (176 k-points) on 4 vCPUs (AMD EPYC).", "r²SCAN+rVV10 single point with band energies, 3 runs (42 atoms, 16 k-points, cell with vacuum): from 61 s (bands at 16 k-points) to 73 s (bands at 17 k-points) on 16 vCPUs (AMD EPYC), summing to 3.2 min.", "r²SCAN+rVV10 single point with band energies, 2 runs (7 atoms, bands at 1 k-point): 6 s (72 k-points) and 6 s (80 k-points) on 4 vCPUs (AMD EPYC).", "HSE06 single point with band energies (7 atoms, 72 k-points, bands at 1 k-point): 16 s on 16 vCPUs (AMD EPYC).", "HSE06 single point, 3 runs (28 atoms, cell with vacuum): from 51 s (4 k-points) to 2.6 min (6 k-points) on 16 vCPUs, summing to 5.0 min.", "Together these used 6.7 vCPU-hours.", "These runs were for 4 cuts of its faces together."]}}